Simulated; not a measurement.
{"formula": "DyCoC2", "space_group": "Amm2", "property": "electric field gradients and quadrupole couplings", "method": {"name": "r²SCAN", "program": "our DFT code", "known_error": "In our tests on 74 crystals, 83 quadrupole couplings of various elements lay typically 10% from the measured ones, and within 25% four times in five, though small ones can be far off."}, "notes": ["The gradients are for atoms at rest. Vzz is the tensor's principal value of largest size. A coupling is the size of eQVzz/h, for the isotope's tabulated quadrupole moment Q (Stone, IAEA, INDC(NDS)-0833, 2021).", "In our tests on five metals of lanthanides with 4f in the core, each relaxed in both codes, our DFT code's and VASP's gradients at atoms other than the lanthanide and Pt differed by up to a quarter, and small ones and their asymmetries by more.", "Any hyperfine field from the 4f moments of Dy is left out.", "The remaining notes are on the crystal's structure and ground state.", "The crystal lies 5 meV per atom above another structure of this formula, one built by analogy with a form of SmCoC₂, in space group Cc.", "Dy is calculated as trivalent, with its 4f electrons held in the core, so their moment and levels are left out. Its PAW file is pslibrary's, regenerated with an added f projector that was set by agreement with VASP.", "r²SCAN puts the magnetic metals Cr, Fe and Co too low in energy beside many of their compounds, so one that has been made can seem unstable, most of all where that element is among its competing phases."], "caution": "Some of these results are doubtful; see the notes after them.", "values": {"sites": {"Dy": {"Vzz_1e21_V_per_m2": null}, "Co": {"Vzz_1e21_V_per_m2": 8.6, "asymmetry": 0.24, "Vzz_axis": "along a", "isotope": "59Co", "quadrupole_coupling_size_MHz": 87.4, "highest_NQR_line_MHz": 18.6}, "C": {"Vzz_1e21_V_per_m2": -2.75, "asymmetry": 0.94}}}, "structure": {"cell": {"a": 3.561, "b": 4.467, "c": 5.956}, "sites": [["Dy", "2a", 0, 0, 0], ["Co", "2b", 0.5, 0, 0.3848], ["C", "4e", 0.5, 0.154, 0.693]], "relaxed_in": "r²SCAN", "starting_structure": "a calculated one from the Materials Project"}, "ground_state": {"method": "r²SCAN", "program": "our DFT code", "energy_above_hull_meV_per_atom": 5, "magnetic_order_without_4f_moments": "none"}, "notes_on_the_results": {"notes": ["In 10²¹ V/m², Vzz comes out as −4.53 (asymmetry 0.94) at Dy. That isn't given as a value, since the 4f electrons are frozen as a round shell, which leaves out their own gradient.", "By Löwdin's projections, Co's d orbitals hold 7.83 electrons, and dxy + dx²−y² − (dxz + dyz)/2 − dz² is −0.28, with z along the axis of Vzz. These counts move charge from anions to cations, so they compare only between sites with like neighbours, and to about 0.03 electron. A positive imbalance makes Vzz more positive, but uneven p orbitals, which aren't counted, often outweigh it.", "At C, a coarser mesh of k-points may change the gradient by up to a quarter, or by 0.04 × 10²¹ V/m² where it is small.", "Where the asymmetry is near 1, Vzz's sign and axis say little."]}, "run_times": {"this_property": ["Our DFT code, r²SCAN single point with electric field gradients, 2 runs (4 atoms): 11 s (8,424 k-points) and 32 s (21,250 k-points) on 16 vCPUs (AMD EPYC).", "Our DFT code, r²SCAN single point (4 atoms, 4,500 k-points): 40 s on 4 vCPUs (AMD EPYC).", "Together these used 14 vCPU-minutes."]}}